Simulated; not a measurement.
{"formula": "TlNiAsO4", "space_group": "R-3", "property": "magnetic ground state among collinear orders", "method": {"name": "r²SCAN+U (U = 2.4 eV on Ni)", "program": "dft", "known_error": "On oxides and halides with a U in our tests, it told rightly whether a magnet has a net moment or is an antiferromagnet in 158 of 184, missed measured ordered moments by 0.3 μB on average, and gave an order to 10 of 11 that really have none. Its competing phases and elements may have used any of our builds. Put on one zero, their energies agreed within 0.13 meV per atom in nine of ten, but about one magnetic run in fifty ended in another state."}, "notes": ["The moments are spins alone, and a site's is that within a sphere whose radius is about 0.4 of its atom's shortest bond.", "A label such as O2 counts that element's sites, in the structure's order.", "The values with spin–orbit coupling rest on a further run, with no atom moved and the spins started along c. All the others leave it out.", "In our tests on oxides of divalent Mn or Ni, the gap in r²SCAN with a U was mostly too narrow, by up to 1.8 eV.", "With spin–orbit coupling a gap in r²SCAN+U is usually too narrow, so it needn't be nearer the real one than the gap without."], "caution": "Some of these results are doubtful; see the notes after them.", "values": {"magnetic_order": "antiferromagnetic", "kind_of_order_is_decided_in_this_method": true, "net_moment_μB_per_formula_unit": 0.0, "site_moments_μB": {"Ni": [1.71, -1.71], "O2": [0.05, -0.05, 0.0]}, "with_spin_orbit": {"sizes_of_spin_moments_μB": {"Ni": 1.71}}, "without_it_on_the_same_k_points": {"sizes_of_spin_moments_μB": {"Ni": 1.71}}, "list_of_orders": [{"order": "the ground state's order (spins opposed in 1/3 of the Ni–Ni pairs at 2.88 Å and none at 9.99 Å)", "energy_meV_per_magnetic_atom": -5.1}, {"order": "spins opposed in 1/3 of the Ni–Ni pairs at 2.88 Å and all at 9.99 Å", "energy_meV_per_magnetic_atom": -5.1}, {"order": "spins opposed in all of the Ni–Ni pairs at 2.88 Å and all at 9.99 Å", "energy_meV_per_magnetic_atom": -3.4}, {"order": "spins opposed in all of the Ni–Ni pairs at 2.88 Å and none at 9.99 Å", "energy_meV_per_magnetic_atom": -3.4}, {"order": "parallel spins", "energy_meV_per_magnetic_atom": 0}]}, "structure": {"cell": {"a": 4.988, "c": 30.207}, "sites": [["Tl", "6c", 0, 0, 0.2115], ["Ni", "6c", 0, 0, 0.3346], ["As", "6c", 0, 0, 0.0574], ["O", "6c", 0, 0, 0.1128], ["O", "18f", 0.0048, 0.344, 0.6271]], "relaxed_in": "r²SCAN+U (U = 2.4 eV on Ni)", "starting_structure": "a calculated one from the Open Quantum Materials Database"}, "ground_state": {"method": "r²SCAN+U", "program": "dft", "energy_above_hull_meV_per_atom": 0}, "notes_on_the_results": {"notes": ["By their coarse meshes of k-points, the list's energies can be several meV off.", "Spins are opposed in 1/3 of the Ni–Ni pairs at 2.88 Å. The spins form (101) layers 1.4 to 2.9 Å apart, two up and two down.", "This is the lowest state found from nine collinear starts. The list's distances and energies, per Ni, are from rougher runs with fewer k-points, on the structure relaxed from parallel spins. With the two compared states relaxed and with the full k-points, this state lies 5.2 meV per Ni below parallel spins. The list leaves out further states, from 0.0 up.", "The ground state's band edges weren't searched for again with spin–orbit coupling, so its gap with that may be too wide."]}}